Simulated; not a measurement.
{"formula": "NaBiWTeO8", "space_group": "I-4", "property": "refractive index and optical absorption", "method": {"name": "r²SCAN by independent particles, moved to HSE06's gap, without excitons, local fields, phonons or spin–orbit coupling", "program": "dft", "known_error": "In our tests on 54 crystals with direct gaps over 1.2 eV, it missed the refractive index measured below the gap by 3% on average, while Abbe numbers were about a quarter too high, and absorption near the edge was often only half the measured."}, "notes": ["If p, d or f levels of Bi, W and Te form a band edge, spin–orbit coupling mixes them, which can brighten a weak or forbidden transition, though not one that parity forbids.", "The onsets share the error of HSE06's gap. In our tests on 35 oxides of early transition metals to which it gave over 4 eV, HSE06's gap was always wider than the measured one, mostly an edge of absorption, by 1.0 eV on average.", "Coordinates of k are in the reciprocal axes of the conventional cell.", "The remaining notes are on the crystal's structure and ground state.", "With spin–orbit coupling a gap in r²SCAN is usually too narrow, so it needn't be nearer the real one than the gap without."], "caution": "Some of these results are doubtful; see the notes after them.", "structure": {"cell": {"a": 5.3, "c": 11.414}, "sites": [["Na", "2a", 0, 0, 0], ["Bi", "2c", 0, 0.5, 0.25], ["W", "2b", 0, 0, 0.5], ["Te", "2d", 0, 0.5, 0.75], ["O", "8g", 0.1501, 0.238, 0.413], ["O", "8g", 0.1637, 0.742, 0.8355]], "relaxed_in": "r²SCAN", "starting_structure": "a calculated one from the Open Quantum Materials Database"}, "values": {"refractive_index_at_long_wavelengths": 2.1, "electronic_permittivity": 4.39, "refractive_index_at_589_nm": 2.16, "refractive_index_at_589_nm_by_polarisation": {"across c": 2.17, "along c": 2.14}, "birefringence_at_long_wavelengths": 0.023, "birefringence_at_589_nm": 0.024, "abbe_number": 24, "onset_of_direct_absorption_at_1_per_μm_eV": 4.37, "onset_above_band_gap_eV": 0.0, "onset_of_direct_absorption_at_10_per_μm_eV": 4.43, "direct_absorption_at_589_nm_per_μm": 0, "efficiency_of_an_ideal_solar_cell_0.5_μm_thick_by_direct_absorption_percent": 0.0}, "ground_state": {"method": "r²SCAN", "program": "dft", "energy_above_hull_meV_per_atom": 36, "magnetic_order": "none"}, "notes_on_the_results": {"notes": ["Every transition is moved up by 0.95 eV, which makes the least direct gap 4.37 eV, as in HSE06. That is also its band gap.", "The transition across r²SCAN's least direct gap, at the zone-boundary point k = (0.5, 0, 0.5), is weak: its Kane energy 2|p|²/m is 0.90 eV, as a mean over polarisations (0.95 across c and 0.82 along c). The first transition at that point whose mean Kane energy is 1 eV or more lies 1.25 eV higher. But absorption is strong just above that gap, so the transition across the least direct gap doesn't describe the edge.", "Up to 11 eV, the mean ε₂, smoothed by 0.1 eV, has 5 peaks, of which the lowest in energy and the most prominent are 3.0 at 4.6 eV, 3.3 at 5.0 eV, 5.9 at 6.5 eV and 6.0 at 9.8 eV.", "Spin–orbit coupling, which is left out, narrows the least direct gap by 0.28 eV, and may move the onsets by as much.", "The remaining notes are on the crystal's structure and ground state.", "Without spin–orbit coupling, a wide gap in r²SCAN of an oxide of Bi is typically within about 10% of the measured edge of absorption."]}, "run_times": {"this_property": ["HSE06 single point with band energies (12 atoms, 32 k-points, bands at 3 k-points): 21 s on 16 vCPUs (Intel Xeon).", "r²SCAN single point with independent-particle optics (12 atoms, 128 k-points, 92 bands, k·p interpolation between the k-points): 54 s on 4 vCPUs (Intel Xeon).", "r²SCAN single point with independent-particle optics (12 atoms, 128 k-points, 1 k-point for the optics, 25 empty bands): 24 s on 4 vCPUs (Intel Xeon).", "Together these used 11 vCPU-minutes."]}}